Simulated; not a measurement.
{"formula": "WRuP", "space_group": "Pnma", "property": "optical response and colour of a metal", "method": {"name": "r²SCAN", "program": "dft", "known_error": "In our tests on 21 metals, its reflectance near 633 nm missed the measured one by 4 percentage points in the median, but by 19 to 28 in copper, TiN and AuAl₂, and in an earlier test by 38 in VN."}, "notes": ["The spectrum is that of independent particles, without local fields or spin–orbit coupling. The free electrons' damping isn't calculated, but taken as 0.1 eV. The transitions between bands are smeared by 0.1 eV, and their lifetimes, which would smooth peaks and dips, are left out.", "A reflectance is a flat surface's at normal incidence, and the colour is that of its mirror reflection in daylight. They and ε are means over polarisations. The film is free-standing and has that mean ε, and the sunlight is AM1.5G. The sphere is far smaller than the wavelength, and a value for a range is a mean over photon energy. The dip is the lowest clear local minimum from 390 to 750 nm, and its place is only rough.", "The lowest plasmon is taken as the first energy at which ε₁ rises through zero with an ε₂ under 2, or under 5 if that zero is sharp."], "values": {"unscreened_plasma_energy_of_free_electrons_eV": 3.23, "least_unscreened_plasma_energy_over_polarisations_eV": 2.85, "polarisation_of_plasmon_and_onset": "along b", "lowest_plasmon_eV": null, "interband_onset_eV": null, "reflectance_percent": {"450 nm": 52, "550 nm": 56, "633 nm": 53, "650 nm": 53}, "permittivity_at_633_nm": {"ε1": 14, "ε2": 26}, "dip_in_reflectance": {"wavelength_nm": 670, "reflectance_percent": 52}, "interband_ε2": {"0.5 eV": 43, "0.75 eV": 27, "1 eV": 23, "1.25 eV": 27, "1.5 eV": 36, "2 eV": 27, "3 eV": 21, "5 eV": 13}, "colour_CIELAB": {"L*": 79, "a*": -4, "b*": 3, "C*": 5}, "sunlight_absorbed_by_an_opaque_piece_percent": 45, "daylight_through_a_10_nm_film_percent": 14, "width_of_hyperbolic_range_eV": 0.0, "absorption_of_a_small_sphere_in_water_um2_per_um3": {"400 to 700 nm": 9.2, "700 to 1350 nm": 3.3}, "mean_interband_ε2_from_800_to_2500_nm": 29}, "structure": {"cell": {"a": 5.935, "b": 3.894, "c": 6.974}, "sites": [["W", "4c", 0.0257, 0.25, 0.1701], ["Ru", "4c", 0.139, 0.25, 0.5716], ["P", "4c", 0.2526, 0.25, 0.883]], "relaxed_in": "r²SCAN", "starting_structure": "a calculated one from the Alexandria database"}, "ground_state": {"method": "r²SCAN", "program": "dft", "energy_above_hull_meV_per_atom": 58, "magnetic_order": "none"}, "notes_on_the_results": {"notes": ["The free electrons' plasma energy is 3.23 eV (2.8 along a, 3.6 along b and 3.2 along c). The plasmon is given for light polarised along b, where the crystal conducts best. That polarisation's ε₁ first rises through zero at 0.77 eV, but with an ε₂ of 19 that is too damped to count as a plasmon. That polarisation has no plasmon up to 24 eV.", "Up to 8 eV, the mean ε₂ of the transitions between bands has a local peak of 36 at 1.5 eV. For light polarised along b, the ε₂ of the transitions between bands is already over 1 at 0.3 eV, the lowest energy that is looked at, so no onset is given.", "At 633 nm, depending on the polarisation, it reflects 52% along a, 53% along b and 56% along c, a contrast of 4 points.", "The absorption of a small sphere of it in water has no strong, clear peak between 0.5 and 5 eV, but rises to 38 μm² per μm³ by 5 eV. The sphere's plasmon needs ε₁ near −3.5 and a small ε₂.", "From 4.20 eV to 7.17 eV, ε₁ is negative for one polarisation and positive for another, and that is the widest of several such stretches. But to count as hyperbolic it has to be larger in size than ε₂ in both, and no such range is 0.05 eV wide. Within that stretch it comes nearest at 4.68 eV, where ε is −2.7 + 14i along a, 4.0 + 12i along b and −2.2 + 15i along c."]}, "run_times": {"this_property": ["r²SCAN single point with independent-particle optics (12 atoms, 360 k-points, 180-point k-mesh for the optics, 163 bands, k·p interpolation between the k-points): 1.9 min on 4 vCPUs (AMD EPYC)."]}}